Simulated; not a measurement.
{"formula": "Ag2ZnSnTe2S2", "space_group": "Fmm2", "property": "band gap", "method": {"name": "HSE06, without phonons or spin–orbit coupling, but for the values that name the coupling", "program": "dft", "known_error": "In our tests on 80 compounds of Cu or Ag, HSE06 missed the measured gap by 0.35 eV on average, and was usually too narrow."}, "notes": ["The change that spin–orbit coupling makes to the gap is from HSE06 made self-consistent with it.", "Coordinates of k are in the reciprocal axes of the conventional cell.", "The remaining notes are on the crystal's structure and ground state.", "r²SCAN+rVV10 puts Cu's and Ag's filled d levels too high, so such a compound's gap is typically 0.6 to 1.1 eV too narrow, and can close."], "caution": "Some of these results are doubtful; see the notes after them.", "values": {"band_gap_eV": 0.19, "gap_type": "indirect", "valence_top_at": "zone-boundary point k = (1, 0, 0)", "conduction_bottom_at": "Γ", "least_direct_gap_eV": 0.31, "least_direct_gap_at": "Γ", "band_gap_with_spin_orbit_eV": 0.23, "least_direct_gap_with_spin_orbit_eV": 0.3}, "structure": {"cell": {"a": 8.039, "b": 8.58, "c": 12.425}, "sites": [["Ag", "8b", 0.25, 0.25, 0], ["Zn", "4a", 0, 0, 0.2076], ["Sn", "4a", 0, 0, 0.7222], ["Te", "8c", 0, 0.2347, 0.3451], ["S", "8d", 0.2492, 0, 0.1051]], "relaxed_in": "r²SCAN+rVV10", "starting_structure": "a calculated one from the Open Quantum Materials Database"}, "ground_state": {"method": "r²SCAN+rVV10", "program": "dft", "energy_above_hull_meV_per_atom": 114, "band_gap_eV": 0.0, "band_gap_with_spin_orbit_eV": 0.0, "magnetic_order": "none"}, "notes_on_the_results": {"notes": ["In so narrow a gap the coupling may have inverted the bands, which this calculation doesn't check."]}, "run_times": {"this_property": ["HSE06 single point with band energies, 5 runs (8 atoms): from 23 s (45 k-points, bands at 4 k-points) to 54 s (75 k-points, bands at 4 k-points) on 16 vCPUs (AMD EPYC), summing to 3.2 min.", "HSE06 single point, 2 runs (8 atoms): 39 s (45 k-points) and 62 s (75 k-points) on 16 vCPUs (AMD EPYC).", "HSE06+SOC single point with band energies, 3 runs (8 atoms, 45 k-points): from 3.2 min (bands at 2 k-points) to 4.7 min (bands at 4 k-points) on 16 vCPUs (AMD EPYC), summing to 12 min.", "Together these used 4.6 vCPU-hours."]}}